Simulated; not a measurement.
{"series": "Ions by the loss of NO from W(CO)ₙ(NO), in the gas", "what_changes": "the number of CO ligands, n", "about": "These values are gathered from the members' own records, and the series may have further members that aren't given here. A pair of members is compared in the methods that have both. The methods disagree on it if two put it in opposite orders, each by more than any stated margin, and it's otherwise too close to tell if one is within that margin. Signs are counted likewise. A percentage is null where the mean size is within the margin. Agreement between methods doesn't show that they're right.", "quantities": [{"quantity": "the threshold at 0 K of dissociative attachment, with the electron on what is lost, in eV", "methods_and_checks": ["A threshold is the least energy that an electron has to bring for the parts at rest, with no barrier or resonance calculated, and a negative one means that the step gives out energy. Single points in PySCF, in a triple-zeta basis with diffuse functions (quadruple zeta for CCSD(T)), on ωB97X-D3(BJ) structures, with a shared spin–orbit shift and, unless the value is vertical, zero-point energy. A member may never have been made. Each ion has the lowest form that any start reached. Other isomers weren't searched for, and may lie lower. Thresholds of attachment aren't checked against measurements."], "members": [{"member": "e⁻ + W(NO) → W + NO⁻", "note": "The doublet of W(NO) lies too close to its quartet to be sure of its spin. In ωB97M-V, W(NO) is a mixture of spins (⟨S²⟩ is 4.22, against 3.75 for a pure quartet), and no energy is corrected for that. Its own record has more doubts.", "ωB97M-V": 2.57, "PBE0-D3(BJ)": 2.87, "r²SCAN-D4": 3.06, "B2GP-PLYP-D3(BJ)": 2.84, "CCSD(T)": 2.9}, {"member": "e⁻ + W(CO)(NO) → W(CO) + NO⁻", "note": "ωB97M-V is 0.52 eV from CCSD(T) for this value, so the main value is unsure. CCSD(T) is unsure, since its triples move it by 0.72 eV for this value. Its own record has more doubts.", "ωB97M-V": 3.03, "PBE0-D3(BJ)": 3.28, "r²SCAN-D4": 3.53, "B2GP-PLYP-D3(BJ)": 3.48, "CCSD(T)": 3.55}, {"member": "e⁻ + W(CO)2(NO) → W(CO)2 + NO⁻", "note": "ωB97M-V is 0.45 eV from CCSD(T) for this value, so the main value is unsure. In the reference determinant of B2GP-PLYP-D3(BJ), W(CO)2(NO) is a mixture of spins (⟨S²⟩ is 0.92, against 0.75 for a pure doublet), which makes B2GP-PLYP-D3(BJ) less sure.", "ωB97M-V": 2.84, "PBE0-D3(BJ)": 3.15, "r²SCAN-D4": 3.36, "B2GP-PLYP-D3(BJ)": 3.42, "CCSD(T)": 3.29}], "agreement": {"margin": 0.05, "all methods": {"on_each_member's_sign": {"agree": 3, "disagree": 0}, "on_each_pair's_order": {"agree": 3, "disagree": 0}}, "PBE0-D3(BJ) against ωB97M-V": {"on_each_member's_sign": {"agree": 3, "disagree": 0}, "on_each_pair's_order": {"agree": 3, "disagree": 0}, "mean_difference": 0.287, "mean_absolute_difference_as_percent_of_the_mean_size": 10.2, "mean_absolute_difference_in_changes_between_members_as_percent_of_their_mean_size": 13.0}, "r²SCAN-D4 against ωB97M-V": {"on_each_member's_sign": {"agree": 3, "disagree": 0}, "on_each_pair's_order": {"agree": 3, "disagree": 0}, "mean_difference": 0.503, "mean_absolute_difference_as_percent_of_the_mean_size": 17.9, "mean_absolute_difference_in_changes_between_members_as_percent_of_their_mean_size": 6.5}, "B2GP-PLYP-D3(BJ) against ωB97M-V": {"on_each_member's_sign": {"agree": 3, "disagree": 0}, "on_each_pair's_order": {"agree": 3, "disagree": 0}, "mean_difference": 0.433, "mean_absolute_difference_as_percent_of_the_mean_size": 15.4, "mean_absolute_difference_in_changes_between_members_as_percent_of_their_mean_size": 67.4}, "CCSD(T) against ωB97M-V": {"on_each_member's_sign": {"agree": 3, "disagree": 0}, "on_each_pair's_order": {"agree": 3, "disagree": 0}, "mean_difference": 0.433, "mean_absolute_difference_as_percent_of_the_mean_size": 15.4, "mean_absolute_difference_in_changes_between_members_as_percent_of_their_mean_size": 41.3}}}, {"quantity": "the threshold at 0 K of dissociative ionisation, in eV", "methods_and_checks": ["A threshold is the least energy that an electron has to bring for the parts at rest, with no barrier or resonance calculated, and a negative one means that the step gives out energy. Single points in PySCF, in a triple-zeta basis with diffuse functions (quadruple zeta for CCSD(T)), on ωB97X-D3(BJ) structures, with a shared spin–orbit shift and, unless the value is vertical, zero-point energy. A member may never have been made. Each ion has the lowest form that any start reached. Other isomers weren't searched for, and may lie lower. The check that follows covers only the members that are marked as within it. On 16 measured thresholds of dissociative ionisation (of halomethanes, three hydrides and three carbonyls), ωB97M-V is off by a mean of 0.25 eV (2.1%), which passes the limit of 3% that was set beforehand, as do its trends."], "members": [{"member": "e⁻ + W(NO) → W⁺ + NO + 2 e⁻", "note": "CCSD(T) is unsure, since its triples move it by 0.64 eV for this value. The doublet of W(NO) lies too close to its quartet to be sure of its spin. Its own record has more doubts.", "ωB97M-V": 10.25, "PBE0-D3(BJ)": 10.89, "r²SCAN-D4": 11.28, "B2GP-PLYP-D3(BJ)": 10.43, "CCSD(T)": 10.55}, {"member": "e⁻ + W(CO)2(NO) → W(CO)2⁺ + NO + 2 e⁻", "note": "ωB97M-V is 0.59 eV from CCSD(T) for this value, so the main value is unsure. CCSD(T) is unsure, since its triples move it by 0.92 eV for this value. Its own record has more doubts.", "ωB97M-V": 10.05, "PBE0-D3(BJ)": 10.72, "r²SCAN-D4": 11.16, "B2GP-PLYP-D3(BJ)": 10.96, "CCSD(T)": 10.64}], "agreement": {"margin": 0.05, "all methods": {"on_each_member's_sign": {"agree": 2, "disagree": 0}, "on_each_pair's_order": {"agree": 0, "disagree": 1}}, "PBE0-D3(BJ) against ωB97M-V": {"on_each_member's_sign": {"agree": 2, "disagree": 0}, "on_each_pair's_order": {"agree": 1, "disagree": 0}, "mean_difference": 0.655, "mean_absolute_difference_as_percent_of_the_mean_size": 6.5, "mean_absolute_difference_in_changes_between_members_as_percent_of_their_mean_size": 15.0}, "r²SCAN-D4 against ωB97M-V": {"on_each_member's_sign": {"agree": 2, "disagree": 0}, "on_each_pair's_order": {"agree": 1, "disagree": 0}, "mean_difference": 1.07, "mean_absolute_difference_as_percent_of_the_mean_size": 10.5, "mean_absolute_difference_in_changes_between_members_as_percent_of_their_mean_size": 40.0}, "B2GP-PLYP-D3(BJ) against ωB97M-V": {"on_each_member's_sign": {"agree": 2, "disagree": 0}, "on_each_pair's_order": {"agree": 0, "disagree": 1}, "mean_difference": 0.545, "mean_absolute_difference_as_percent_of_the_mean_size": 5.4, "mean_absolute_difference_in_changes_between_members_as_percent_of_their_mean_size": 365.0}, "CCSD(T) against ωB97M-V": {"on_each_member's_sign": {"agree": 2, "disagree": 0}, "on_each_pair's_order": {"agree": 0, "disagree": 1}, "mean_difference": 0.445, "mean_absolute_difference_as_percent_of_the_mean_size": 4.4, "mean_absolute_difference_in_changes_between_members_as_percent_of_their_mean_size": 145.0}}}, {"quantity": "the threshold at 0 K of dissociative attachment, with the electron on what remains, in eV", "methods_and_checks": ["A threshold is the least energy that an electron has to bring for the parts at rest, with no barrier or resonance calculated, and a negative one means that the step gives out energy. Single points in PySCF, in a triple-zeta basis with diffuse functions (quadruple zeta for CCSD(T)), on ωB97X-D3(BJ) structures, with a shared spin–orbit shift and, unless the value is vertical, zero-point energy. A member may never have been made. Each ion has the lowest form that any start reached. Other isomers weren't searched for, and may lie lower. Thresholds of attachment aren't checked against measurements."], "members": [{"member": "e⁻ + W(NO) → W⁻ + NO", "note": "The doublet of W(NO) lies too close to its quartet to be sure of its spin. In ωB97M-V, W(NO) is a mixture of spins (⟨S²⟩ is 4.22, against 3.75 for a pure quartet), and no energy is corrected for that.", "ωB97M-V": 1.61, "PBE0-D3(BJ)": 2.31, "r²SCAN-D4": 2.66, "B2GP-PLYP-D3(BJ)": 1.89, "CCSD(T)": 1.81}, {"member": "e⁻ + W(CO)2(NO) → W(CO)2⁻ + NO", "note": "In the reference determinant of B2GP-PLYP-D3(BJ), W(CO)2(NO) is a mixture of spins (⟨S²⟩ is 0.92, against 0.75 for a pure doublet), which makes B2GP-PLYP-D3(BJ) less sure. In ωB97M-V, W(CO)2⁻ is a mixture of spins (⟨S²⟩ is 1.28, against 0.75 for a pure doublet), and no energy is corrected for that.", "ωB97M-V": 1.39, "PBE0-D3(BJ)": 1.75, "r²SCAN-D4": 2.01, "B2GP-PLYP-D3(BJ)": 1.85, "CCSD(T)": 1.5}], "agreement": {"margin": 0.05, "all methods": {"on_each_member's_sign": {"agree": 2, "disagree": 0}, "on_each_pair's_order": {"agree": 0, "disagree": 0, "too_close_to_tell": 1}}, "PBE0-D3(BJ) against ωB97M-V": {"on_each_member's_sign": {"agree": 2, "disagree": 0}, "on_each_pair's_order": {"agree": 1, "disagree": 0}, "mean_difference": 0.53, "mean_absolute_difference_as_percent_of_the_mean_size": 35.3, "mean_absolute_difference_in_changes_between_members_as_percent_of_their_mean_size": 154.5}, "r²SCAN-D4 against ωB97M-V": {"on_each_member's_sign": {"agree": 2, "disagree": 0}, "on_each_pair's_order": {"agree": 1, "disagree": 0}, "mean_difference": 0.835, "mean_absolute_difference_as_percent_of_the_mean_size": 55.7, "mean_absolute_difference_in_changes_between_members_as_percent_of_their_mean_size": 195.5}, "B2GP-PLYP-D3(BJ) against ωB97M-V": {"on_each_member's_sign": {"agree": 2, "disagree": 0}, "on_each_pair's_order": {"agree": 0, "disagree": 0, "too_close_to_tell": 1}, "mean_difference": 0.37, "mean_absolute_difference_as_percent_of_the_mean_size": 24.7, "mean_absolute_difference_in_changes_between_members_as_percent_of_their_mean_size": 81.8}, "CCSD(T) against ωB97M-V": {"on_each_member's_sign": {"agree": 2, "disagree": 0}, "on_each_pair's_order": {"agree": 1, "disagree": 0}, "mean_difference": 0.155, "mean_absolute_difference_as_percent_of_the_mean_size": 10.3, "mean_absolute_difference_in_changes_between_members_as_percent_of_their_mean_size": 40.9}}}]}